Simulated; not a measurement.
{"formula": "CaTaO2N", "space_group": "P2_1/c", "property": "refractive index and optical absorption", "method": {"name": "r²SCAN by independent particles, moved to HSE06's gap, without excitons, local fields, phonons or spin–orbit coupling", "program": "dft", "known_error": "In our tests on 54 crystals with direct gaps over 1.2 eV, it missed the refractive index measured below the gap by 3% on average, while Abbe numbers were about a quarter too high, and absorption near the edge was often only half the measured."}, "notes": ["The onsets share the error of HSE06's gap. In our tests on 25 oxides of early transition metals to which it gave 2 to 4 eV, HSE06 missed the measured gap, mostly an edge of absorption, by 0.4 eV on average, and was usually too wide.", "The remaining notes are on the crystal's structure and ground state.", "The gap in r²SCAN is typically 20 to 30% too narrow, by our tests."], "caution": "Some of these results are doubtful; see the notes after them.", "values": {"refractive_index_at_long_wavelengths": 2.49, "electronic_permittivity": 6.2, "refractive_index_at_589_nm": 2.7, "refractive_index_at_589_nm_by_polarisation": {"perpendicular to the ab plane": 2.38, "along a": 2.81, "along b": 2.88}, "birefringence_at_long_wavelengths": 0.35, "birefringence_at_589_nm": 0.497, "abbe_number": null, "onset_of_direct_absorption_at_1_per_μm_eV": 2.52, "onset_above_band_gap_eV": 0.12, "onset_of_direct_absorption_at_10_per_μm_eV": 3.0, "direct_absorption_at_589_nm_per_μm": 0, "efficiency_of_an_ideal_solar_cell_0.5_μm_thick_by_direct_absorption_percent": 11.6}, "structure": {"cell": {"a": 5.529, "b": 5.638, "c": 9.563, "beta": 125.09}, "sites": [["Ca", "4e", 0.2336, 0.0406, 0.7465], ["Ta", "2a", 0, 0, 0], ["Ta", "2d", 0.5, 0, 0.5], ["O", "4e", 0.236, 0.7146, 0.4501], ["O", "4e", 0.34, 0.0224, 0.2503], ["N", "4e", 0.1708, 0.2159, 0.4559]], "relaxed_in": "r²SCAN", "starting_structure": "a calculated one from the Alexandria database"}, "ground_state": {"method": "r²SCAN", "program": "dft", "energy_above_hull_meV_per_atom": 51, "magnetic_order": "none"}, "notes_on_the_results": {"notes": ["Every transition is moved up by 0.82 eV, which makes the least direct gap 2.41 eV, as in HSE06. That is also its band gap.", "The transition across r²SCAN's least direct gap, at Γ, is weak: its Kane energy 2|p|²/m is 0.16 eV, as a mean over polarisations. That is summed over the 2 transitions within about 0.03 eV of the lowest. The first transition at that point whose mean Kane energy is 1 eV or more lies 0.45 eV higher.", "Some polarisation reaches 1 per μm at 2.49 eV, and at 2.72 eV all of them do, a spread of 0.23 eV. The first polarisation lies along b and the last at 3° from a, 90° apart.", "Up to 9 eV, the mean ε₂, smoothed by 0.1 eV, has peaks of 5.3 at 3.5 eV, 7.4 at 5.8 eV and 4.7 at 8.2 eV.", "The mean index rises by 0.2678 from 656 to 486 nm, for an Abbe number of 6.3, which doesn't count, since the crystal absorbs at or near those wavelengths.", "Sunlight (AM1.5G) offers 7.4 mA/cm² above the band gap of 2.41 eV, of which a film 500 nm thick on a mirror, with no reflection at its front, absorbs 6.0. With only the radiative loss of a perfect absorber with that gap, a film's efficiency would be 11.6%.", "Spin–orbit coupling, which is left out, narrows the least direct gap by 0.09 eV, and may move the onsets by as much.", "The remaining notes are on the crystal's structure and ground state.", "Another structure of this formula, one from the Materials Project in space group Pmc2_1, lies 50 meV per atom below the crystal."]}, "run_times": {"this_property": ["HSE06 single point (20 atoms, 32 k-points): 16 s on 16 vCPUs (AMD EPYC).", "r²SCAN single point with independent-particle optics (20 atoms, 72 k-points, 36-point k-mesh for the optics, 176 bands, k·p interpolation between the k-points): 50 s on 4 vCPUs (AMD EPYC).", "r²SCAN single point with independent-particle optics (20 atoms, 72 k-points, 1 k-point for the optics, 68 empty bands): 17 s on 4 vCPUs (AMD EPYC).", "Together these used 8.7 vCPU-minutes."]}}